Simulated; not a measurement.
{"formula": "CsRbBr2", "space_group": "P4/mmm", "property": "refractive index and optical absorption", "method": {"name": "r²SCAN+rVV10 by independent particles, moved to HSE06's gap, without excitons, local fields, phonons or spin–orbit coupling", "program": "dft", "known_error": "In our tests on 54 crystals with direct gaps over 1.2 eV, it missed the refractive index measured below the gap by 3% on average, while Abbe numbers were about a quarter too high, and absorption near the edge was often only half the measured."}, "notes": ["The onsets rest on HSE06's gap, which is too narrow in such halides, and leave out excitons, which lower a real edge and so take back part of that error. In our tests on five, that gap lay from 1.5 eV under the measured edge of absorption to 0.3 above it.", "The remaining notes are on the crystal's structure and ground state.", "The gap of a halide in r²SCAN+rVV10 is typically 25 to 35% too narrow, by our tests."], "caution": "Some of these results are doubtful; see the notes after them.", "values": {"refractive_index_at_long_wavelengths": 1.73, "electronic_permittivity": 2.99, "refractive_index_at_589_nm": 1.76, "birefringence_at_long_wavelengths": 0.002, "birefringence_at_589_nm": 0.002, "abbe_number": 38, "onset_of_direct_absorption_at_1_per_μm_eV": 5.68, "onset_above_band_gap_eV": 0.09, "onset_of_direct_absorption_at_10_per_μm_eV": 6.18, "direct_absorption_at_589_nm_per_μm": 0, "efficiency_of_an_ideal_solar_cell_0.5_μm_thick_by_direct_absorption_percent": 0.0}, "structure": {"cell": {"a": 4.164, "c": 8.363}, "sites": [["Cs", "1a", 0, 0, 0], ["Rb", "1b", 0, 0, 0.5], ["Br", "2h", 0.5, 0.5, 0.261]], "relaxed_in": "r²SCAN+rVV10", "starting_structure": "a calculated one from the Alexandria database"}, "ground_state": {"method": "r²SCAN+rVV10", "program": "dft", "energy_above_hull_meV_per_atom": 4, "magnetic_order": "none"}, "notes_on_the_results": {"notes": ["Every transition is moved up by 0.50 eV, which makes the least direct gap 5.66 eV, as in HSE06. The band gap in HSE06 is 5.59 eV, and without phonons nothing is absorbed between the two.", "The transition across r²SCAN+rVV10's least direct gap, at Γ, is allowed: its Kane energy 2|p|²/m is 9.17 eV, as a mean over polarisations (9.3 across c and 8.9 along c). That is summed over the 3 transitions within about 0.03 eV of the lowest.", "The polarisations' onsets lie close together: their spread, from where one reaches 1 per μm to where all do, is 0.01 eV.", "Up to 13 eV, the mean ε₂, smoothed by 0.1 eV, has peaks of 4.8 at 7.9 eV and 4.2 at 9.9 eV.", "Spin–orbit coupling, which is left out, narrows the least direct gap by 0.19 eV, and may move the onsets by as much."]}, "run_times": {"this_property": ["HSE06 single point with band energies (4 atoms, 75 k-points, bands at 4 k-points): 8 s on 16 vCPUs (Intel Xeon).", "r²SCAN+rVV10 single point with independent-particle optics (4 atoms, 128 k-points, 42 bands, k·p interpolation between the k-points): 24 s on 4 vCPUs (Intel Xeon).", "r²SCAN+rVV10 single point with independent-particle optics (4 atoms, 128 k-points, 1 k-point for the optics, 14 empty bands): 11 s on 4 vCPUs (Intel Xeon).", "Together these used 4.5 vCPU-minutes."]}}